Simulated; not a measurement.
{"formula": "ScRh", "space_group": "Pm-3m", "property": "optical response and colour of a metal", "method": {"name": "r²SCAN", "program": "dft", "known_error": "In our tests on 21 metals, its reflectance near 633 nm missed the measured one by 4 percentage points in the median, but by 19 to 28 in copper, TiN and AuAl₂, and in an earlier test by 38 in VN."}, "notes": ["The spectrum is that of independent particles, without local fields or spin–orbit coupling. The free electrons' damping isn't calculated, but taken as 0.1 eV. The transitions between bands are smeared by 0.1 eV, and their lifetimes, which would smooth peaks and dips, are left out.", "A reflectance is a flat surface's at normal incidence, and the colour is that of its mirror reflection in daylight. They and ε are means over polarisations. The film is free-standing and has that mean ε, and the sunlight is AM1.5G. The sphere is far smaller than the wavelength, and a value for a range is a mean over photon energy. The dip is the lowest clear local minimum from 390 to 750 nm, and its place is only rough.", "The lowest plasmon is taken as the first energy at which ε₁ rises through zero with an ε₂ under 2, or under 5 if that zero is sharp. The strongest peak of energy loss can lie far higher. Over 8 eV ε₁ often grazes zero, so the plasmon can be many eV wide, and another zero could have counted. Its energy hasn't been tested against measurement."], "values": {"unscreened_plasma_energy_of_free_electrons_eV": 4.57, "lowest_plasmon_eV": 10.94, "interband_onset_eV": null, "reflectance_percent": {"450 nm": 29, "550 nm": 45, "633 nm": 60, "650 nm": 61}, "permittivity_at_633_nm": {"ε1": -6.8, "ε2": 11}, "dip_in_reflectance": {"wavelength_nm": 420, "reflectance_percent": 27}, "interband_ε2": {"0.5 eV": 90, "0.75 eV": 56, "1 eV": 38, "1.25 eV": 26, "1.5 eV": 17, "2 eV": 9.9, "3 eV": 5.9, "5 eV": 13}, "plasmonic_quality_−ε1/ε2_at_633_nm": 0.63, "colour_CIELAB": {"L*": 74, "a*": 8, "b*": 21, "C*": 22}, "sunlight_absorbed_by_an_opaque_piece_percent": 41, "daylight_through_a_10_nm_film_percent": 46, "absorption_of_a_small_sphere_in_water_um2_per_um3": {"400 to 700 nm": 23, "700 to 1350 nm": 5.5}, "mean_interband_ε2_from_800_to_2500_nm": 42}, "structure": {"cell": {"a": 3.21}, "sites": [["Sc", "1a", 0, 0, 0], ["Rh", "1b", 0.5, 0.5, 0.5]], "relaxed_in": "r²SCAN", "starting_structure": "a measured one from the Crystallography Open Database"}, "ground_state": {"method": "r²SCAN", "program": "dft", "energy_above_hull_meV_per_atom": 0, "magnetic_order": "none"}, "notes_on_the_results": {"notes": ["The mean ε₁ first rises through zero at 2.41 eV, but with an ε₂ of 6.9 that is too damped to count as a plasmon. The lowest zero that is sharp, or has little loss, is the plasmon at 10.94 eV.", "Up to 8 eV, the mean ε₂ of the transitions between bands has a local peak of 26 at 4.4 eV. It is already over 1 at 0.3 eV, the lowest energy that is looked at, so no onset is given. A clear window, in which it stays under 1 just above the plasmon, is looked for only where the plasmon lies under 5 eV.", "Between 0.5 and 5 eV, a small sphere of it in water absorbs with its most prominent peak at 2.31 eV, where its cross-section for each volume is 32 μm² per μm³ and ε is −1.5 + 7.2i. The sphere's plasmon needs ε₁ near −3.5 and a small ε₂."]}, "run_times": {"this_property": ["r²SCAN single point with independent-particle optics (2 atoms, 2,048 k-points, 21 empty bands): 49 s on 4 vCPUs (Intel Xeon)."]}}